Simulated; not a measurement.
{"property": "energy of a planar fault", "host": "Au", "host_structure": "fcc", "fault": "intrinsic stacking fault on (1 1 1)", "condition": "−3% of normal strain", "series": ["The intrinsic stacking fault on (1 1 1) in fcc Au, by normal strain"], "definition": "The energy is the excess over the perfect crystal, for each unit of the fault's area. The strain lies along the normal, with the plane's lattice held. Every functional's energy is at r²SCAN's constant normal stress, and counts the work done against that, which is most of the strain's effect, so their agreement on it says little.", "method": "r²SCAN, with plane waves and PAW, in a periodic cell of 11 atoms with no vacuum, and one fault in its 25 Å. The stacking defines the structure, so none was searched for. The atoms and the cell relaxed along the normal, keeping the threefold symmetry. The plane waves faded out smoothly about a cutoff of 420 eV, with Gaussian smearing of 0.2 eV, and energies are taken to zero width. It was relaxed on 21×21×3 k-points, and its energy is on 38×38×5. The DFT code's search for lower electronic states ran on each final structure, and included magnetic ones. PBEsol, RPBE and LDA repeated it as single points on r²SCAN's structures, at 330, 330 and 330 eV. The structures were scaled by 0.990 for PBEsol, 1.018 for RPBE and 0.981 for LDA, which brings the pure host to that functional's own volume. There is no spin–orbit coupling, and no vibration or temperature. Neighbours are listed out to 3.56 Å, or to 1.22 times the nearest one's distance if that is more.", "known_errors": "Against measured intrinsic faults in eight fcc metals, three of them from compilations, the median error was 7% (11 mJ/m²) in r²SCAN, 9% in PBEsol and 21% in RPBE. Other stackings weren't checked, nor any hcp metal but Co. Cells half as long again moved 14 faults' energies by 1.2 mJ/m² (0.5%) on average, and at most by 9 (2.5%). A metal's expansion is an estimate, corrected by the finer mesh's stress and a guessed stiffness, and can differ by 0.05 Å from its relaxed structure's. The effect of strain or of carriers hasn't been checked against measurements.", "fault_energy_mJ_per_m2": {"r2SCAN": 61.3, "PBEsol": 59.2, "RPBE": 56.3, "LDA": 59.3}, "agreement": "The methods agree on the sign. They span 5, or 8% of their mean size.", "at_the_fault_r2SCAN": {"energy_for_each_cell_of_the_plane_meV": 28.2, "area_of_that_cell_ang2": 7.37, "on_the_coarser_mesh_mJ_per_m2": 65.2, "expansion_along_the_normal_ang": 0.05, "layers_by_cubic_or_hexagonal_stacking": "ccccchhcccc", "nearest_inequivalent_atoms": [{"element": "Au", "height_ang": -3.49, "stacking": "cubic", "neighbours_ang": "3 Au at 2.859, 3 Au at 2.869, 6 Au at 2.916", "bader_charge_e": 0.0}, {"element": "Au", "height_ang": -1.17, "stacking": "hexagonal", "neighbours_ang": "3 Au at 2.869, 3 Au at 2.880, 6 Au at 2.916", "bader_charge_e": 0.0}]}, "perfect_crystal_r2SCAN": {"space_group": "Fm-3m (225)", "unstrained_cell_to_which_the_indices_refer": {"a_ang": 4.124, "b_ang": 4.124, "c_ang": 4.124, "alpha": 90.0, "beta": 90.0, "gamma": 90.0}, "bulk_modulus_at_fixed_shape_and_sites_GPa": 154, "stress_xx_yy_zz_GPa_tension_positive": [-4.7, -4.7, -6.6], "atoms": [{"element": "Au", "neighbours_ang": "6 Au at 2.858, 6 Au at 2.916", "bader_charge_e": 0.0}]}, "structure_r2SCAN": {"space_group": "P-3m1 (164)", "cell_ang": [[2.916, 0.0, 0.0], [1.458, 2.526, 0.0], [0.0, 0.0, 25.462]], "atoms_ang": ["Au 0.000 0.000 -0.025", "Au 2.916 1.684 2.285", "Au 1.458 0.842 4.595", "Au 0.000 0.000 6.905", "Au 2.916 1.684 9.215", "Au 1.458 0.842 11.538", "Au 2.916 1.684 13.875", "Au 1.458 0.842 16.198", "Au 0.000 0.000 18.508", "Au 2.916 1.684 20.818", "Au 1.458 0.842 23.128"]}, "run_times": ["r²SCAN relaxation of the perfect crystal, in the DFT code (1 atoms): 12 s on 8 vCPUs (AMD EPYC).", "r²SCAN relaxation of a fault, with single points of it and of the perfect crystal, in the DFT code (11 atoms): 634 s on 16 vCPUs (Intel Xeon).", "PBEsol search for the perfect crystal's volume, in the DFT code (1 atoms): 5 s on 8 vCPUs (AMD EPYC).", "PBEsol single points on r²SCAN's structures, in the DFT code (11 atoms): 78 s on 16 vCPUs (AMD EPYC).", "RPBE search for the perfect crystal's volume, in the DFT code (1 atoms): 5 s on 8 vCPUs (AMD EPYC).", "RPBE single points on r²SCAN's structures, in the DFT code (11 atoms): 183 s on 16 vCPUs (AMD EPYC).", "LDA search for the perfect crystal's volume, in the DFT code (1 atoms): 4 s on 8 vCPUs (AMD EPYC).", "LDA single points on r²SCAN's structures, in the DFT code (11 atoms): 286 s on 16 vCPUs (Intel Xeon)."]}